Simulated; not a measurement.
{"formula": "La2PdPtP2", "space_group": "P-6m2", "property": "relaxed structure and formation energy", "method": {"name": "r²SCAN", "program": "dft", "known_error": "On compounds other than oxides and halides in our tests, it missed measured formation enthalpies by 0.06 eV per atom and volumes by 1.6% on average. Its competing phases and elements may have used any of our builds. Put on one zero, their energies agreed within 0.13 meV per atom in nine of ten, but about one magnetic run in fifty ended in another state."}, "notes": ["A learned potential took the relaxation's first steps, and DFT finished it. No distortion of lower symmetry was looked for, except any that an order of spins or orbitals brings, so the crystal may be unstable against one.", "The values with spin–orbit coupling rest on a further run, with no atom moved. All the others leave it out.", "The hull is built from a list of measured and predicted phases of these elements, in the same method. Most of those were relaxed by a learned potential and then loosely by DFT, which in a few left the potential's cell as it was.", "In our tests the cohesive energies of 22 transition metals missed by 0.4 eV per atom on average, and a compound carries its elements' errors in proportion.", "The states at the Fermi level are averaged over about 0.1 eV.", "A label such as P1 counts that element's sites, in the structure's order.", "Our list of phases has no other structure of this formula, so none was compared."], "structure": {"cell": {"a": 4.249, "c": 8.127}, "sites": [["La", "2g", 0, 0, 0.2493], ["Pd", "1c", "1/3", "2/3", 0], ["Pt", "1f", "2/3", "1/3", 0.5], ["P", "1d", "1/3", "2/3", 0.5], ["P", "1e", "2/3", "1/3", 0]], "relaxed_in": "r²SCAN", "before_relaxation": {"source": "a calculated one from the Open Quantum Materials Database", "space_group": "P-6m2", "cell": {"a": 4.262, "c": 8.103}, "sites": [["La", "2g", 0, 0, 0.2493], ["Pd", "1c", "1/3", "2/3", 0], ["Pt", "1f", "2/3", "1/3", 0.5], ["P", "1d", "1/3", "2/3", 0.5], ["P", "1e", "2/3", "1/3", 0]]}}, "values": {"formation_energy_eV_per_atom": -1.496, "energy_above_hull_meV_per_atom": 2, "cohesive_energy_eV_per_atom": 5.56, "band_gap_eV": 0.0, "states_at_fermi_level_per_eV_per_atom": 0.23, "unenhanced_sommerfeld_coefficient_mJ_per_K2_per_mol_of_atoms": 0.54, "density_g_per_cm3": 8.38, "volume_Å3_per_atom": 21.17, "magnetic_order": "none", "formation_energy_with_spin_orbit_eV_per_atom": -1.487, "band_gap_with_spin_orbit_eV": 0.0, "states_at_fermi_level_with_spin_orbit_per_eV_per_atom": 0.24, "dimensions_of_bonding": 3, "is_polar": false, "nearest_neighbours_Å": {"Pd–P": 2.45, "Pt–P": 2.45, "La–Pd": 3.18}, "neighbours": {"La": "3 Pd at 3.18 Å, 6 P (3 at 3.18 and 3 at 3.19 Å) and 3 Pt at 3.19 Å [LaP₆ octahedron, angles 84 to 96°]", "Pd": "3 P at 2.45 Å and 6 La at 3.18 Å [PdP₃ trigonal plane]", "Pt": "3 P at 2.45 Å and 6 La at 3.19 Å [PtP₃ trigonal plane]", "P1": "3 Pt at 2.45 Å and 6 La at 3.19 Å", "P2": "3 Pd at 2.45 Å and 6 La at 3.18 Å"}, "lowest_mixture_of_other_formulas": [{"formula": "LaPdP", "space_group": "P6_3/mmc", "share_of_atoms": 0.5, "formation_energy_eV_per_atom": -1.442, "structure_is_from": "the Materials Project"}, {"formula": "LaPtP", "space_group": "P6_3/mmc", "share_of_atoms": 0.5, "formation_energy_eV_per_atom": -1.553, "structure_is_from": "the Materials Project"}], "energy_above_that_mixture_meV_per_atom": 2}, "notes_on_the_results": {"notes": ["Through its 6 P, La shares faces with 2 La, edges with 6 La, 3 Pd and 3 Pt, and corners with 12 La (La–P–La 135°), 3 Pd and 3 Pt. Through its 3 P, Pd shares edges with 6 La, and corners with 6 La and 6 Pd (Pd–P–Pd 120°). Through its 3 P, Pt shares edges with 6 La, and corners with 6 La and 6 Pt (Pt–P–Pt 120°).", "The formation energy is relative to double hcp La, fcc Pd (ferromagnetic in r²SCAN, unlike the real metal; the moments lower that metal by about 10 meV per Pd atom), fcc Pt and black P (measured enthalpies usually start from red P or else from white P, which lies higher).", "No lower state came from starting with parallel spins.", "Its electrons could fill whole bands, but these overlap the next by at least 0.99 eV."]}, "run_times": {"relaxation_and_ground_state": ["The learned potential PET-MAD, first guess at the structure, which DFT may not use (6 atoms): 11 s on 4 vCPUs (AMD EPYC).", "r²SCAN single point, 5 runs (6 atoms): from 9 s (405 k-points, light settings) to 17 s (864 k-points) on 4 vCPUs (AMD EPYC), summing to 64 s.", "r²SCAN relaxation (6 atoms, 405 k-points, 4 steps): 16 s on 4 vCPUs (AMD EPYC).", "r²SCAN relaxation (6 atoms, 864 k-points, 4 steps): 9 s on 16 vCPUs (AMD EPYC).", "r²SCAN single point with band energies (6 atoms, 405 k-points, bands at 158 k-points): 17 s on 4 vCPUs (AMD EPYC).", "r²SCAN single point with density of states (6 atoms, 196 k-points, 1,568-point k-mesh for the density of states): 16 s on 4 vCPUs (AMD EPYC).", "r²SCAN+SOC single point with density of states (6 atoms, 196 k-points, 1,568-point k-mesh for the density of states): 17 s on 16 vCPUs (AMD EPYC).", "Together these used 15 vCPU-minutes."]}}